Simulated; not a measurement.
{"formula": "Ti2C", "space_group": "R-3m", "property": "orbital make-up of the electronic states", "method": {"name": "r²SCAN, with Löwdin's projections of the states", "program": "our DFT code", "known_error": "In our tests on 61 crystals, our DFT code and VASP agreed within 0.05 eV on a centre and 1 point on a share nine times in ten, but another choice of orbitals often changes a share by 10 to 60% of itself, and typically moves a centre by 0.1 eV, or by 0.3 for an early metal's d and 0.7 for a metal's p."}, "notes": ["Our DFT code projects the states on free atoms' orbitals, made orthogonal by Löwdin's method, and our own script averages over energy, so counts and shares are approximate.", "A shell's centre is the mean energy of the middle 80% of its filled states, over all its element's atoms, and its marks are the means around their 10% and 90% points. Its count includes its share of the bonds, so a formally empty shell has one too.", "Energies are from the Fermi level, and states are counted down to −17 eV. A shell may have gaps between its marks, so its centre is a mean and needn't be a level. Weight in a distant band can pull a mark far out, and the centre too.", "Densities of states are of both spins, and are converged to about 5%, except beside narrow peaks and in dips. Those at the Fermi level are averaged over about 0.1 eV, so beside a steep edge they take in its tail.", "The rest of the states lies in shells that aren't named, such as most elements' outer s, or in no orbital, as between the atoms. Most metals' empty p shells aren't projected on, so their neighbours' counts and shares take in part of that weight."], "caution": "The crystal's structure or ground state is in some doubt; see the notes after the results.", "values": {"filled_shells": {"Ti 3d": {"electrons_per_atom": 2.8, "centre_eV": -2.15, "lower_mark_eV": -6.1, "upper_mark_eV": -0.4}, "C 2p": {"electrons_per_atom": 3.4, "centre_eV": -3.67, "lower_mark_eV": -5.0, "upper_mark_eV": -2.5}}, "states_at_the_fermi_level_per_eV_per_atom": 0.67, "mean_states_per_eV_per_atom_in_ranges_from_the_fermi_level": {"−1.5 to 0 eV": 0.76, "−0.3 to 0 eV": 0.45, "0 to 0.3 eV": 0.85, "0 to 1.5 eV": 0.77}, "shares_at_the_fermi_level_percent": {"Ti 3d": 90, "C 2p": 3, "the rest": 7}, "states_at_the_fermi_level_per_eV_per_atom_of_its_element": {"Ti 3d": 0.91, "C 2p": 0.054}}, "structure": {"cell": {"a": 3.078, "c": 14.462}, "sites": [["Ti", "6c", 0, 0, 0.2548], ["C", "3a", 0, 0, 0]], "relaxed_in": "r²SCAN", "starting_structure": "a calculated one from the Alexandria database"}, "ground_state": {"method": "r²SCAN", "program": "our DFT code", "energy_above_hull_meV_per_atom": 20, "magnetic_order": "none"}, "notes_on_the_results": {"notes": ["Within 1.5 eV of the Fermi level the density of states, per eV and atom and averaged over about 0.1 eV, is highest (1.37) at −1.20 eV. It stays above half of that from −1.63 to −0.98 eV, which reaches beyond those 1.5 eV. Within 1.5 eV of the Fermi level it is lowest (0.36) at −0.30 eV.", "The remaining notes are on the crystal's structure and ground state.", "Another structure of this formula, one from the Materials Project in space group Fd-3m, lies 15 meV per atom below the crystal."]}, "run_times": {"this_property": ["Our DFT code, r²SCAN single point with density of states (3 atoms, 13×13×13 k-mesh, 25×25×25 k-mesh for the density of states): 19 s on 4 vCPUs (AMD EPYC)."]}}